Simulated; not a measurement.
{"formula": "Y2SnS4", "space_group": "Fd-3m", "property": "Bader charges", "method": {"name": "r²SCAN+rVV10, with Bader's analysis of the density", "program": "our DFT code", "known_error": "In our tests on over 100 crystals, our DFT code's and VASP's mean charges of an element differed by 0.01 e in the median, and by about 0.3 e at most, in perchlorates, where our DFT code's match a calculation with all the electrons."}, "notes": ["A Bader charge is not an oxidation state: in a salt it's usually smaller, and in an alloy it also counts how the atoms share the space.", "Our own script averages the atoms' charges, and gives any maximum of the density on a bond between two like atoms of a non-metal or metalloid to those atoms.", "The values leave out spin–orbit coupling.", "The remaining notes are on the crystal's structure and ground state.", "The gap in r²SCAN+rVV10 is typically 20 to 30% too narrow, by our tests."], "values": {"mean_charges_e": {"Y": 2.03, "Sn": 1.14, "S": -1.3}, "mean_basin_volumes_Å3": {"Y": 14.6, "Sn": 28.2, "S": 33.1}}, "structure": {"origin_choice": 2, "cell": {"a": 11.499}, "sites": [["Y", "16c", 0, 0, 0], ["Sn", "8b", 0.375, 0.375, 0.375], ["S", "32e", 0.2379, 0.2379, 0.2379]], "relaxed_in": "r²SCAN+rVV10", "starting_structure": "a calculated one from the Alexandria database"}, "ground_state": {"method": "r²SCAN+rVV10", "program": "our DFT code", "energy_above_hull_meV_per_atom": 93, "magnetic_order": "none"}, "run_times": {"this_property": ["Our DFT code, r²SCAN+rVV10 single point with Bader charges (14 atoms, 5×5×5 k-mesh): 25 s on 4 vCPUs (AMD EPYC)."]}}